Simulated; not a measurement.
{"formula": "MoO3", "space_group": "P2_1/c", "property": "point defect", "of": {"defect": "O vacancy", "site": ["O", "4e", 0.2136, 0.0538, 0.5039]}, "method": {"name": "DD-RSH-CAM supercell at one k-point, with the atoms held where r²SCAN left them after a search in PBEsol, and corrected for its size", "program": "VASP 6.6.1, with our DFT code for the band gap and the permittivities, and pydefect 0.10.1 for the correction", "known_error": "Seven anion vacancies' levels were 0.2 eV from measured ones on average."}, "notes": ["The remaining notes are on the crystal's structure and ground state.", "The gap in r²SCAN is typically 20 to 30% too narrow, by our tests."], "caution": "Some of these results are doubtful; see the notes after them.", "values": {"host_band_gap_eV": 3.6, "stable_charges": [2, 1, 0], "further_charges_may_be_stable": true, "transition_levels": [{"charges": "+2/+1", "above_valence_band_eV": 3.19, "below_conduction_band_eV": 0.41}, {"charges": "+1/0", "above_valence_band_eV": null, "below_conduction_band_eV": null}]}, "structure": {"cell": {"a": 7.192, "b": 7.62, "c": 10.526, "beta": 131.97}, "sites": [["Mo", "4e", 0.0389, 0.0436, 0.2871], ["Mo", "4e", 0.4589, 0.5349, 0.7083], ["O", "4e", 0.0221, 0.239, 0.7294], ["O", "4e", 0.2073, 0.0139, 0.9976], ["O", "4e", 0.2136, 0.0538, 0.5039], ["O", "4e", 0.284, 0.5351, 0.2835], ["O", "4e", 0.2864, 0.5357, 0.7883], ["O", "4e", 0.4894, 0.739, 0.2071]], "relaxed_in": "r²SCAN", "starting_structure": "a calculated one from the Materials Project"}, "ground_state": {"method": "r²SCAN", "program": "our DFT code", "energy_above_hull_meV_per_atom": 0, "magnetic_order": "none"}, "notes_on_the_results": {"notes": ["Charges from +2 to 0 were calculated, in a supercell of 64 atoms whose images lie 10.5 Å apart. There, at one mean-value k-point, away from Γ, VASP relaxed six defect structures with PBEsol, and then, with r²SCAN, the best at each charge that the defect held. A relaxation stops, often at its first step in the second functional, once it is predicted to gain under 4 meV more in the first or 8 meV in the second, and that gain is counted. One that runs out of steps may have up to 50 meV left. The size correction (after Kumagai and Oba) uses a static permittivity of 8 to over 200 by axis. Of three sites it is on the one that is lowest at a charge of +2, by 0.24 and 0.94 eV in PBEsol. Its other charges were started only there, and on another site its levels may differ. Of the six sites that O has, only three were calculated.", "VASP then ran DD-RSH-CAM on two of the defect's structures and on the perfect cell, with the atoms held. Those are the states that were stable in r²SCAN or might become so, and the hybrid hasn't tested any other charge. The valence-band top is the perfect cell's highest level, moved by r²SCAN's step from its k-point to the true top, and the gap of 3.6 eV is DD-RSH-CAM's by our DFT code. DD-RSH-CAM's share of exact exchange falls from 100% at short range to 18% at long range, which is the inverse of the crystal's electronic permittivity, and is half way between at 0.4 Å. Where a band edge is made of d levels whose shell isn't full, DD-RSH-CAM's gap can be far too wide: by 1 to 3 eV in the monoxides from MnO to NiO (Liu et al., 2020, J. Phys.: Condens. Matter 32, 015502). In our tests it is 0.7 eV too wide in TiO₂, whose shell is empty, and in LiCoO₂, whose cobalt has no moment, it is 6.5 eV where HSE06 gives 4.2.", "As the Fermi level rises through the gap, the defect's charge goes from +2 to +1, then 0. (+2/+1) lies 3.19 eV above the valence-band top and 0.41 eV below the conduction-band bottom. (+1/0) isn't settled: at a charge of 0, a further electron may well be held like the one before it, but this method can't show by how much. It isn't known whether the defect can turn negative.", "Counting from the valence-band top, the study from r²SCAN's energies, in HSE06's gap of 2.8 eV, has (+2/+1) at 2.56 eV; (+1/0) not settled. That puts (+2/+1) 0.27 eV below HSE06's conduction-band bottom. That study's energy at a charge of +1 isn't plain r²SCAN's, whose self-interaction tends to spread a carrier. The trapped electron's energy is taken from its orbital, as calculated in the same structure without that carrier. Not all of that study's levels are settled.", "At a charge of +2, its nearest Mo (at first 1.72 Å away) moves about 0.7 Å outwards. At a charge of +1, with one unpaired electron and 61% of the atoms' spin on two Mo, its nearest Mo (at first 1.72 Å away) moves about 0.75 Å outwards.", "At a charge of +2, DD-RSH-CAM leaves a force of 2.8 eV/Å, net of any in the perfect cell, on an atom, so that state might gain up to some tenths of an eV by relaxing."]}, "run_times": {"this_property": ["Our DFT code, r²SCAN DFPT permittivity and Born charges with their ground state (32 atoms, 36 k-points, 36-point k-mesh for the density and further k-points of its own for the field's response): 51 s on 16 vCPUs (AMD EPYC).", "Our DFT code, RPA@r²SCAN dielectric matrix at one q-point with its ground state (32 atoms, 2 k-points, 1,789 empty bands, 150 eV screening cutoff): 69 s on 16 vCPUs (AMD EPYC).", "Our DFT code, DD-RSH-CAM single point (32 atoms, 24 k-points): 3.3 min on 16 vCPUs (AMD EPYC).", "Our DFT code, r²SCAN single point (32 atoms, 24 k-points): 17 s on 4 vCPUs (Intel Xeon).", "Our DFT code, HSE06 single point (32 atoms, 24 k-points): 85 s on 16 vCPUs (AMD EPYC).", "Our DFT code, r²SCAN single point with band energies (32 atoms, 54 k-points, bands at 4 k-points): 10 s on 16 vCPUs (AMD EPYC).", "Our DFT code, r²SCAN DFPT Γ-point phonons, permittivity and Born charges with their ground state (32 atoms, 36 k-points, 36-point k-mesh for the density and further k-points of its own for the field's response): 2.8 min on 16 vCPUs (AMD EPYC).", "Our DFT code, r²SCAN DFPT Γ-point phonons with their ground state (32 atoms, 128 k-points): 3.6 min on 16 vCPUs (AMD EPYC).", "pydefect, finite-size charge corrections, 12 runs: 2 to 4 s each on 4 vCPUs, summing to 36 s.", "Its runs, timed or not, include those on the perfect crystal, and the semilocal search for the defect's structures."]}}